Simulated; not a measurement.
{"formula": "LaAu2ZnGa2", "space_group": "P-3m1", "property": "orbital make-up of the electronic states", "method": {"name": "r²SCAN, with Löwdin's projections of the states", "program": "our DFT code", "known_error": "In our tests on 61 crystals, our DFT code and VASP agreed within 0.05 eV on a centre and 1 point on a share nine times in ten, but another choice of orbitals often changes a share by 10 to 60% of itself, and typically moves a centre by 0.1 eV, or by 0.3 for an early metal's d and 0.7 for a metal's p."}, "notes": ["Our DFT code projects the states on free atoms' orbitals, made orthogonal by Löwdin's method, and our own script averages over energy, so counts and shares are approximate.", "A shell's centre is the mean energy of the middle 80% of its filled states, over all its element's atoms, and its marks are the means around their 10% and 90% points. Its count includes its share of the bonds, so a formally empty shell has one too.", "In our tests against measurement (in arXiv:1505.05245 and arXiv:2007.11150), r²SCAN put the d states of Zn and Cd 1.6 to 3.2 eV too high.", "Energies are from the Fermi level, and states are counted down to −12 eV, or −17 for La 5d, Zn 3d, Ga 4s and Ga 4p. A shell may have gaps between its marks, so its centre is a mean and needn't be a level. Weight in a distant band can pull a mark far out, and the centre too.", "Densities of states are of both spins, and are converged to about 5%, except beside narrow peaks and in dips. Those at the Fermi level are averaged over about 0.1 eV, so beside a steep edge they take in its tail.", "The rest of the states lies in shells that aren't named, such as most elements' outer s, or in no orbital, as between the atoms. Most metals' empty p shells aren't projected on, so their neighbours' counts and shares take in part of that weight.", "The d shell of La is wide enough to take in part of the neighbours' states, so its weight in the filled states and at the Fermi level can be too high.", "The f shell of La is empty in the free atom, so its count is mixed in from other states, and its weight in the filled states and at the Fermi level depends much on the projection.", "These states are calculated without spin–orbit coupling, which would split Au 5d."], "values": {"filled_shells": {"La 5d": {"electrons_per_atom": 2.2, "centre_eV": -2.29, "lower_mark_eV": -6.8, "upper_mark_eV": -0.2}, "La 4f": {"electrons_per_atom": 0.1, "centre_eV": -1.75, "lower_mark_eV": -5.4, "upper_mark_eV": -0.2}, "Au 5d": {"electrons_per_atom": 9.6, "centre_eV": -5.22, "lower_mark_eV": -6.6, "upper_mark_eV": -4.0}, "Zn 3d": {"electrons_per_atom": 10.0, "centre_eV": -7.68, "lower_mark_eV": -8.1, "upper_mark_eV": -6.9}, "Ga 4s": {"electrons_per_atom": 1.3, "centre_eV": -6.56, "lower_mark_eV": -9.1, "upper_mark_eV": -2.1}, "Ga 4p": {"electrons_per_atom": 2.5, "centre_eV": -3.02, "lower_mark_eV": -7.1, "upper_mark_eV": -0.4}}, "states_at_the_fermi_level_per_eV_per_atom": 0.45, "mean_states_per_eV_per_atom_in_ranges_from_the_fermi_level": {"−1.5 to 0 eV": 0.43, "−0.3 to 0 eV": 0.47, "0 to 0.3 eV": 0.42, "0 to 1.5 eV": 0.36}, "shares_at_the_fermi_level_percent": {"La 5d": 40, "Ga 4p": 34, "Au 5d": 8, "La 4f": 3, "Ga 4s": 2, "the rest": 12}, "states_at_the_fermi_level_per_eV_per_atom_of_its_element": {"La 5d": 1.06, "La 4f": 0.09, "Au 5d": 0.11, "Zn 3d": 0.009, "Ga 4s": 0.029, "Ga 4p": 0.46}}, "structure": {"cell": {"a": 4.396, "c": 7.18}, "sites": [["La", "1a", 0, 0, 0], ["Au", "2d", "1/3", "2/3", 0.3273], ["Zn", "1b", 0, 0, 0.5], ["Ga", "2d", "1/3", "2/3", 0.7229]], "relaxed_in": "r²SCAN", "starting_structure": "a calculated one from the Alexandria database"}, "ground_state": {"method": "r²SCAN", "program": "our DFT code", "energy_above_hull_meV_per_atom": 92, "magnetic_order": "none"}, "notes_on_the_results": {"notes": ["Within 1.5 eV of the Fermi level the density of states, per eV and atom and averaged over about 0.1 eV, is highest (0.57) at −0.95 eV. It stays above half of that from −1.33 to +1.23 eV. Within 1.5 eV of the Fermi level it is lowest (0.23) at +1.35 eV."]}, "run_times": {"this_property": ["Our DFT code, r²SCAN single point with density of states (6 atoms, 405 k-points, 2,601-point k-mesh for the density of states): 31 s on 4 vCPUs (AMD EPYC)."]}}